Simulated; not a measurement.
{"formula": "KCuZrSe3", "space_group": "Cmcm", "property": "point defect", "of": {"defect": "F on Se's site", "site": ["Se", "8f", 0, 0.3765, 0.5541]}, "method": {"name": "HSE06 supercell at one k-point, with the atoms held where r²SCAN left them after a search in PBEsol, and corrected for its size", "program": "VASP 6.6.1, with our DFT code for the band gap and the permittivities, and pydefect 0.10.1 for the correction"}, "notes": ["Only the nearest neighbours are listed, so longer bonds may be left out.", "A shallow level's depth isn't the hybrid's own, since the model takes its mass and permittivity from the study in r²SCAN.", "The remaining notes are on the crystal's structure and ground state.", "r²SCAN puts Cu's and Ag's filled d levels too high, so such a compound's gap is typically 0.6 to 1.1 eV too narrow, and can close."], "caution": "Some of these results are doubtful; see the notes after them.", "values": {"host_band_gap_eV": 1.01, "stable_charges": [1, 0], "further_charges_may_be_stable": true, "transition_levels": [{"charges": "+1/0", "above_valence_band_eV": 1.01, "below_conduction_band_eV": 0.0, "kind": "shallow donor"}]}, "structure": {"cell": {"a": 3.898, "b": 14.682, "c": 10.206}, "sites": [["K", "4c", 0, 0.2519, 0.25], ["Cu", "4c", 0, 0.5328, 0.25], ["Zr", "4a", 0, 0, 0], ["Se", "4c", 0, 0.9328, 0.25], ["Se", "8f", 0, 0.3765, 0.5541]], "relaxed_in": "r²SCAN", "starting_structure": "a calculated one from the Materials Project"}, "ground_state": {"method": "r²SCAN", "program": "our DFT code", "energy_above_hull_meV_per_atom": 0, "magnetic_order": "none"}, "notes_on_the_results": {"notes": ["Charges from +1 to −1 were calculated, in a supercell of 60 atoms whose images lie 10.2 Å apart. There, at one mean-value k-point, away from Γ, VASP relaxed eleven defect structures with PBEsol, and then, with r²SCAN, the best at each charge that the defect held. A relaxation stops, often at its first step in the second functional, once it is predicted to gain under 4 meV more in the first or 8 meV in the second, and that gain is counted. One that runs out of steps may have up to 50 meV left. The size correction (after Kumagai and Oba) uses a static permittivity of 8 to 137 by axis, from our DFT code's perturbation theory with r²SCAN. That functional gives this crystal a direct gap of only 0.51 eV, so the permittivity is a rough one, from a coarse k-mesh that avoids the points of high symmetry. Of two sites it is on the one that is lowest at a charge of +1, by 0.09 eV in PBEsol. Its other charges were started only there, and on another site its levels may differ.", "VASP then ran HSE06 on two of the defect's structures and on the perfect cell, with the atoms held. Those are the states that were stable in r²SCAN or might become so, and the hybrid hasn't tested any other charge. The valence-band top is the perfect cell's highest level, moved by r²SCAN's step from its k-point to the true top, and the gap of 1.0 eV is HSE06's by our DFT code.", "As the Fermi level rises through the gap, the defect's charge goes from +1 to 0. (+1/0) is shallow: no deeper state of its electron was found, and a hydrogen-like model with a calculated band mass of 0.58 free-electron masses binds it by under 0.01 eV. No negative state was found to be stable in the gap (but no starting structure put a second electron into the first one's distortion).", "Counting from the valence-band top, the study from r²SCAN's energies, in the same gap, has (+1/0) at 0.86 eV. That study's energy at a charge of 0 isn't plain r²SCAN's, whose self-interaction tends to spread a carrier. The trapped electron's energy is taken from its orbital, as calculated in the same structure without that carrier. Not all of that study's levels are settled.", "At a charge of +1, it has 2 Zr at 2.24 Å, where Se had 1 Cu at 2.40 Å, 2 Zr at 2.72 Å and 2 K at 3.37 Å (of which 2 K are now 4.09 Å away and 1 Cu is now 2.81 Å away), and lies 0.9 Å off the site.", "In HSE06 some of the charge is in a band at a charge of 0, so that state is left out.", "At a charge of −1 the extra electrons spread widely from each of the search's usual starting structures that settled in PBEsol, whose conduction band lies too low. So four distorted starting structures were relaxed again at a k-point where that band lies 0.36 eV higher. None gave a settled structure with those electrons localised in the gap. A DX centre isn't ruled out.", "These further numbers aren't settled. A state at a charge of 0 isn't counted, since some of the charge is in a band. If it is counted, then by HSE06's own states, at +1 and 0, (+1/0) lies 0.01 eV below the conduction-band bottom. The energy of so spread an electron depends on the cell. At its one k-point, the perfect crystal's lowest empty level lies 0.12 eV above the conduction-band bottom, and the electron gains up to 0.09 eV by exchange with itself."], "on_the_method": {"known_error": "Twenty donors' levels were 0.13 eV from measured ones on average, but the eight deeper than 0.1 eV were 0.3 off and the worst 1.2."}}, "run_times": {"this_property": ["Our DFT code, r²SCAN single point (12 atoms, 48 k-points): 15 s on 4 vCPUs (Intel Xeon Platinum 8488C).", "Our DFT code, HSE06 single point with band energies (12 atoms, 81 k-points, bands at 3 k-points): 5.0 min on 16 vCPUs (Intel Xeon).", "Our DFT code, r²SCAN single point with band energies (12 atoms, 81 k-points, bands at 4 k-points): 9 s on 4 vCPUs (AMD EPYC).", "Our DFT code, r²SCAN DFPT permittivity and Born charges with their ground state (12 atoms, 48 k-points): 2.6 min on 16 vCPUs (AMD EPYC).", "Our DFT code, r²SCAN DFPT Γ-point phonons with their ground state (12 atoms, 48 k-points): 41 min on 16 vCPUs (Intel Xeon).", "pydefect, finite-size charge corrections, 14 runs: 2 to 5 s each on 4 vCPUs, summing to 43 s.", "Its runs, timed or not, include those on the perfect crystal, and the semilocal search for the defect's structures."]}}